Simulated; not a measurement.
{"formula": "SrZn2WN4", "space_group": "I-42m", "property": "large polarons", "method": {"name": "r²SCAN, by Fröhlich's model and Feynman's solution of it, from the band masses, the Born charges and the vibrations at Γ", "program": "dft", "known_error": "In our tests on six simple semiconductors and halides, the electrons' coupling lay within 20% of the value that follows from measurements in five (listed by Devreese, arXiv:cond-mat/0004497) and was half of it in CuCl (whose measured phonon we took from memory), and holes, edges of d or f bands and compounds of Pb, Bi or Po weren't tested."}, "notes": ["Spin–orbit coupling is left out. Where an edge is made of the levels of W, other than s levels, it can change that carrier's mass severalfold, and the other values change with the mass.", "Masses are in electron masses, at the polar phonons' energy from each band edge, and α is the Fröhlich coupling. The model leaves out short-range forces, which can trap a carrier whatever its α.", "Here k is in the reciprocal vectors of the cell that is given.", "The remaining notes are on the crystal's structure and ground state.", "The gap in r²SCAN is typically 20 to 30% too narrow, by our tests."], "values": {"electron_frohlich_coupling": 1.17, "electron_polaron_binding_meV": 71, "electron_polaron_mass_m_e": 0.91, "hole_frohlich_coupling": 1.53, "hole_polaron_binding_meV": 91, "hole_polaron_mass_m_e": 1.6, "mean_longitudinal_polar_phonon_meV": 59}, "structure": {"cell": {"a": 5.345, "c": 7.589}, "sites": [["Sr", "2a", 0, 0, 0], ["Zn", "4d", 0, 0.5, 0.25], ["W", "2b", 0, 0, 0.5], ["N", "8i", 0.1998, 0.1998, 0.3548]], "relaxed_in": "r²SCAN", "starting_structure": "a calculated one from the Alexandria database"}, "ground_state": {"method": "r²SCAN", "program": "dft", "energy_above_hull_meV_per_atom": 65, "magnetic_order": "none"}, "notes_on_the_results": {"notes": ["ε∞ is 6.52 and ε₀ is 15.0, and 1/ε∞ − 1/ε₀, as a mean over directions, is 0.0860. The longitudinal polar modes that screen most lie between 25 and 104 meV. One mean stands for them only roughly.", "Electrons, at the zone-boundary point k = (0, 0, 1): the conductivity mass is 0.71, and α uses ⟨√m⟩² = 0.75. Summed over the polar modes, α is 1.17, and with a mean phonon of 59 meV the length √(ħ/2mω) is 9.3 Å. The polaron is bound by 70.7 meV, and its mass is 0.91. With the band's anisotropy, the coupling adds to the polaron's mass, to first order, as α = 1.34 would in a round band. By direction and band, the masses run from about 0.38 to 1.1 or more, so one mass stands for them only roughly.", "Holes, at the zone-boundary point k = (0.5, 0.5, 0): the conductivity mass is 1.1, and α uses ⟨√m⟩² = 1.2. Summed over the polar modes, α is 1.53, and with a mean phonon of 58 meV the length √(ħ/2mω) is 7.4 Å. The polaron is bound by 91.0 meV, and its mass is 1.6. With the band's anisotropy, the coupling adds to the polaron's mass, to first order, as α = 1.82 would in a round band. By direction and band, the masses run from about 0.66 to 5.0 or more, so one mass stands for them only roughly.", "Each band within 0.12 eV of an edge is calculated out to 0.4 Å⁻¹ from it, and interpolated smoothly between the calculated directions. The conductivity mass is from the carriers' mean squared speed in those bands, by Boltzmann's weights. Their kT is set to two fifths of the phonons' energy, so that a parabolic band's current would be carried at that energy.", "For the coupling and the range of masses, a band is taken as a parabola in each direction, which understates α and the polaron's mass where it flattens further out. Where it doesn't reach the phonons' energy, the parabola is fitted where it comes nearest to that, and is rough. In the coupling, a split-off band counts by its Boltzmann factor at 300 K, or is left out if it's over 0.04 eV away and flat in some direction. A polaron's mass is the conductivity mass times the factor that Feynman's whole solution gives for the ellipsoid that best fits its band."]}, "run_times": {"this_property": ["r²SCAN DFPT Γ-point phonons, permittivity and Born charges with their ground state (8 atoms, 5×5×5 k-mesh, further k-points of its own for the field's response): 29 s on 16 vCPUs (Intel Xeon).", "r²SCAN single point with band energies, 6 runs (8 atoms, 75 k-points): from 8 s (bands at 3 k-points) to 17 s (bands at 49 k-points) on 4 vCPUs (Intel Xeon), summing to 67 s.", "Together these used 12 vCPU-minutes."]}}